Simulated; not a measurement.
{"formula": "Hf7ZrO16", "space_group": "P-1", "property": "lattice thermal conductivity", "of": {"temperature_K": 600}, "method": {"name": "the phonons' Boltzmann equation with three-phonon, four-phonon and isotope scattering, and wave-like tunnelling between branches, on forces from r²SCAN", "program": "The DFT code, phono3py 4.13 and FourPhonon 1.3, with our own scripts for the force constants", "known_error": "In our test of r²SCAN near 300 K on 44 crystals that are bonded in three dimensions, it lay typically 13% above single crystals' measured values and 50% above polycrystals', and one in ten was off by a factor of 2."}, "notes": ["The conductivity is the ordered model's. Scattering by disorder is left out, so the disordered alloy's may be several times lower, above all where it mixes unlike masses.", "The conductivity is a mean over directions, for the perfect lattice as it is at 0 K, whether or not that survives to this temperature.", "The force constants were fitted to the forces in 142 randomly displaced supercells, with Born charges found by perturbation theory with r²SCAN.", "The strongest bonds set the cubic forces' share, which says little of a loosely held atom.", "The carriers' medians are weighted by the heat that each mode carries, and that of the free path needn't be the product of the other two. These medians follow whichever modes still carry the heat, so more scattering can raise them.", "Branches are counted from the lowest at each wavevector.", "The phonons' mesh has 75 wavevectors, and a listed mode's share of the heat is that of all its equivalent wavevectors together. The modes nearest Γ also stand for the longer waves that the mesh misses, so their shares, and those of the lowest frequencies, depend on the mesh.", "Tunnelling between branches is in the conductivity, and is left out of the shares of the heat and of the medians.", "This cell is nearly made up of copies of a smaller one, whose branches it folds together, so tunnelling's share isn't settled. In our test, on structures that a learned potential relaxed and with its forces, practically pure MgO, Si and AlN in cells of 16 to 64 atoms got 11 to 25% less conductivity than in their own cells, and up to 22% of it counted as tunnelling, against under 1%.", "An element's sites are numbered in the order in which the structure lists them.", "Wavevectors q are in the reciprocal axes of the conventional cell.", "The values leave out spin–orbit coupling.", "The remaining notes are on the crystal's structure and ground state.", "The gap in r²SCAN is typically 20 to 30% too narrow, by our tests."], "structure": {"cell": {"a": 8.501, "b": 8.502, "c": 9.49, "alpha": 110.88, "beta": 108.04, "gamma": 104.81}, "sites": [["Hf", "2i", 0.1248, 0.1172, 0.284], ["Hf", "2i", 0.1249, 0.6171, 0.784], ["Hf", "2i", 0.1667, 0.4087, 0.0337], ["Hf", "2i", 0.166, 0.9085, 0.5341], ["Hf", "2i", 0.3331, 0.091, 0.9659], ["Hf", "2i", 0.3327, 0.59, 0.4655], ["Hf", "2i", 0.375, 0.3833, 0.7161], ["Zr", "2i", 0.3758, 0.8832, 0.2169], ["O", "2i", 0.0886, 0.1317, 0.887], ["O", "2i", 0.0887, 0.6315, 0.387], ["O", "2i", 0.1094, 0.6458, 0.0139], ["O", "2i", 0.1103, 0.1475, 0.5154], ["O", "2i", 0.1317, 0.345, 0.2349], ["O", "2i", 0.1318, 0.8452, 0.7348], ["O", "2i", 0.2442, 0.9525, 0.3635], ["O", "2i", 0.2447, 0.4518, 0.8629], ["O", "2i", 0.2551, 0.0494, 0.1371], ["O", "2i", 0.2552, 0.5479, 0.637], ["O", "2i", 0.3667, 0.1546, 0.7648], ["O", "2i", 0.3678, 0.6529, 0.2649], ["O", "2i", 0.3896, 0.3528, 0.4847], ["O", "2i", 0.3895, 0.8528, 0.9837], ["O", "2i", 0.4098, 0.8668, 0.612], ["O", "2i", 0.4113, 0.368, 0.1122]], "relaxed_in": "r²SCAN", "starting_structure": "an ordered model of a disordered alloy, made by putting other elements into a structure from the Materials Project or the Crystallography Open Database and relaxing it with the learned potential PET-OMat"}, "values": {"conductivity_W_per_m_K": 4.9, "conductivity_by_axis_W_per_m_K": {"a": 5.0, "b": 5.2, "c": 4.7}, "principal_conductivities_W_per_m_K": [4.3, 4.9, 5.5], "isotopically_pure_conductivity_W_per_m_K": 4.9, "conductivity_in_100_nm_grains_W_per_m_K": 4.0, "conductivity_by_axis_within_one_100_nm_grain_W_per_m_K": {"a": 4.1, "b": 4.2, "c": 3.9}, "frequency_below_which_heat_is_carried_in_100_nm_grains_cm-1": {"50%": 78, "90%": 410}, "percent_of_heat_by_the_lowest_three_branches_in_100_nm_grains": 54, "lattice_thermal_diffusivity_mm2_per_s": 1.5, "isochoric_heat_capacity_MJ_per_m3_K": 3.31, "heat_carriers": {"median_free_path_nm": 23, "median_speed_km_per_s": 3.1, "median_lifetime_ps": 6.4, "percent_of_heat_capacity_that_carries_half_the_heat": 0.84}, "frequency_below_which_heat_is_carried_cm-1": {"50%": 67, "90%": 352}, "percent_of_heat_by_frequency_cm-1": {"0 to 50": 26, "50 to 100": 48, "100 to 150": 7, "150 to 200": 5, "200 to 250": 1, "250 to 300": 1, "300 to 350": 1, "350 to 400": 2, "400 to 450": 2, "450 to 500": 1, "over 500": 4}, "percent_of_heat_by_branch": {"1": 24, "2": 24, "3": 16, "4": 5, "5": 3, "6": 2, "7 to 144": 28}, "modes_that_carry_the_most_heat": [{"branch": 3, "at": "q = (0, 1/5, 0)", "equivalent_wavevectors": 2, "frequency_cm-1": 60, "speed_km_per_s": 6.3, "lifetime_ps": 9.6, "percent_of_heat": 3.0}, {"branch": 2, "at": "q = (1/5, −1/5, 0)", "equivalent_wavevectors": 2, "frequency_cm-1": 33, "speed_km_per_s": 3.4, "lifetime_ps": 29, "percent_of_heat": 2.8}, {"branch": 1, "at": "q = (0, 1/5, 0)", "equivalent_wavevectors": 2, "frequency_cm-1": 27, "speed_km_per_s": 3.2, "lifetime_ps": 32, "percent_of_heat": 2.6}, {"branch": 3, "at": "q = (1/5, 0, 0)", "equivalent_wavevectors": 2, "frequency_cm-1": 55, "speed_km_per_s": 5.9, "lifetime_ps": 9.5, "percent_of_heat": 2.6}, {"branch": 2, "at": "q = (1/5, 0, 0)", "equivalent_wavevectors": 2, "frequency_cm-1": 32, "speed_km_per_s": 3.6, "lifetime_ps": 23, "percent_of_heat": 2.3}, {"branch": 2, "at": "q = (1/5, 0, −1/3)", "equivalent_wavevectors": 2, "frequency_cm-1": 45, "speed_km_per_s": 3.3, "lifetime_ps": 18, "percent_of_heat": 2.2}, {"branch": 2, "at": "q = (0, 1/5, 0)", "equivalent_wavevectors": 2, "frequency_cm-1": 32, "speed_km_per_s": 3.4, "lifetime_ps": 24, "percent_of_heat": 2.2}, {"branch": 1, "at": "q = (0, 0, 1/3)", "equivalent_wavevectors": 2, "frequency_cm-1": 46, "speed_km_per_s": 3.1, "lifetime_ps": 20, "percent_of_heat": 1.9}], "heat_capacity_weighted_anharmonic_linewidth_percent_of_frequency": 3.2, "cubic_forces_at_classical_thermal_displacements_percent_of_harmonic": 17, "four_phonon_percent_of_heat_carrying_phonons_scattering": 6, "tunnelling_percent_of_conductivity": null}, "ground_state": {"method": "r²SCAN", "program": "dft", "energy_above_hull_meV_per_atom": 0, "magnetic_order": "none"}, "notes_on_the_results": {"notes": ["The direction of the lowest principal value lies 14° from the normal to a and b.", "The conductivity would be 5% higher without four-phonon scattering, and unchanged in the relaxation-time approximation.", "Our own correction for the longest sound waves, which phono3py's mesh samples poorly, gives 14% of the conductivity.", "The grains' walls are taken to scatter every phonon. The conductivity in grains includes 1.0 W/(m K) of tunnelling, which was calculated again with the walls' scattering added to the modes' widths. The values by axis within one grain include tunnelling.", "Tunnelling isn't calculated again for the mean values without four-phonon scattering and with one isotope of each element, but is held at 1.0 W/(m K).", "By the fitted force constants, the lowest optical mode at Γ is 91 cm⁻¹, with 92% of its kinetic energy on Hf (16% on Hf7 and 15% on Hf1); and the lowest mode of the waves that double the cell, at q = (0, 1/2, 0), is 63 cm⁻¹, moving the atoms mostly along c, with 87% of its kinetic energy on Hf (23% on Hf3 and 23% on Hf6) and 11% on O. A mode can be low because its atoms are heavy, so these shares needn't show which atom is held most loosely.", "A separate calculation of its harmonic spectrum, by frozen waves, found no imaginary mode at its own wavevectors."]}, "run_times": {"this_property": ["Drawing of randomly displaced supercells: 15 s on 4 vCPUs (AMD EPYC).", "r²SCAN single point, 146 runs: from 15 s (144 atoms, 2 k-points) to 2.1 min (240 atoms, 4 k-points) on 16 vCPUs, summing to 2.3 h.", "r²SCAN DFPT permittivity and Born charges with their ground state (48 atoms, 3×3×3 k-mesh, further k-points of its own for the field's response): 84 s on 16 vCPUs (AMD EPYC).", "phono3py and FourPhonon, phonon Boltzmann transport with three-phonon scattering and randomly sampled four-phonon processes, after a fit of force constants to given forces (48 atoms, 75 three-phonon q-points): 1.9 h on 16 vCPUs (AMD EPYC).", "Together these used 67 vCPU-hours."]}}